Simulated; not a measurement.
{"formula": "GeSF2", "space_group": "Pnna", "property": "spin–orbit splittings at the band edges", "method": {"name": "r²SCAN with spin–orbit coupling", "program": "dft", "known_error": "In our tests on 11 semiconductors with no atom heavier than tellurium, r²SCAN's split-off energies were typically 5% under the measured ones (in Carrier and Wei, arXiv:cond-mat/0403409), while its gaps are usually too narrow, and its spin splittings have had only one test against measurement (Sakano et al., arXiv:1205.3005)."}, "notes": ["The bands, and so the gap, were made self-consistent with spin–orbit coupling, with no atom moved.", "The crystal has an inversion, which with time reversal keeps every level twofold, so no band's spins are split.", "The remaining notes are on the crystal's structure and ground state.", "The gap of a halide in r²SCAN+rVV10 is typically 25 to 35% too narrow, by our tests."], "structure": {"cell": {"a": 5.794, "b": 4.618, "c": 10.921}, "sites": [["Ge", "4c", 0.25, 0, 0.143], ["S", "4d", -0.0038, 0.25, 0.25], ["F", "8e", 0.0963, 0.7285, 0.4501]], "relaxed_in": "r²SCAN+rVV10", "starting_structure": "a calculated one from the Alexandria database"}, "values": {"r²SCAN_gap_without_the_coupling_eV": 3.46, "r²SCAN_gap_with_the_coupling_eV": 3.46, "valence_top_at": "Γ", "conduction_bottom_at": "Γ", "valence_spin_splitting_meV": 0, "valence_spin_splitting_coefficient_α_eV_Å": 0, "conduction_spin_splitting_meV": 0, "conduction_spin_splitting_coefficient_α_eV_Å": 0}, "ground_state": {"method": "r²SCAN+rVV10", "program": "dft", "energy_above_hull_meV_per_atom": 31, "magnetic_order": "none"}, "notes_on_the_results": {"notes": ["Without the coupling, neither edge is a threefold level that lies clear of the other bands, so no split-off energy is given."]}, "run_times": {"this_property": ["r²SCAN single point, 2 runs (16 atoms): 8 s (36 k-points) and 18 s (140 k-points) on 4 vCPUs (AMD EPYC).", "r²SCAN single point with band energies (16 atoms, 36 k-points, bands at 72 k-points): 8 s on 16 vCPUs (AMD EPYC).", "r²SCAN single point with band energies (16 atoms, 36 k-points, bands at 4 k-points): 10 s on 4 vCPUs (AMD EPYC).", "r²SCAN+SOC single point with band energies (16 atoms, 36 k-points, with a search for the band edges over many further k-points): 12 s on 16 vCPUs (AMD EPYC).", "Together these used 7.7 vCPU-minutes."]}}